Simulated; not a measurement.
{"formula": "Ce4TiO4S4", "space_group": "C2/m", "property": "relaxed structure and formation energy", "method": {"name": "r²SCAN", "program": "dft", "known_error": "On compounds other than oxides and halides in our tests, it missed measured formation enthalpies by 0.06 eV per atom and volumes by 1.6% on average. Its competing phases and elements may have used any of our builds. Put on one zero, their energies agreed within 0.13 meV per atom in nine of ten, but about one magnetic run in fifty ended in another state."}, "notes": ["A learned potential took the relaxation's first steps, and DFT finished it. No distortion of lower symmetry was looked for, except any that an order of spins or orbitals brings, so the crystal may be unstable against one.", "The hull is built from a list of measured and predicted phases of these elements, in the same method. Most of those were relaxed by a learned potential and then loosely by DFT, which in a few left the potential's cell as it was.", "In our tests the cohesive energies of 22 transition metals missed by 0.4 eV per atom on average, and a compound carries its elements' errors in proportion.", "The states at the Fermi level are averaged over about 0.1 eV.", "A label such as Ce1 counts that element's sites, in the structure's order.", "Our list of phases has no other structure of this formula, so none was compared.", "r²SCAN leaves the 4f electron of trivalent Ce at the Fermi level, which can make an insulator a metal. A partly filled 4f shell has several states in r²SCAN, and a calculation can end in one that is up to 0.1 eV per atom above the lowest.", "r²SCAN can give a metal moments that are too large, or that the real one lacks, and can choose the wrong order.", "The moment on Ce is the spin alone, without the orbital moment, which opposes the spin and is usually larger."], "caution": "Some of these results are doubtful; see the notes after them.", "values": {"formation_energy_eV_per_atom": -2.989, "energy_above_hull_meV_per_atom": 32, "cohesive_energy_eV_per_atom": 6.35, "band_gap_eV": 0.0, "states_at_fermi_level_per_eV_per_atom": 0.63, "unenhanced_sommerfeld_coefficient_mJ_per_K2_per_mol_of_atoms": 1.49, "density_g_per_cm3": 5.17, "volume_Å3_per_atom": 19.79, "magnetic_order": "antiferromagnetic", "kind_of_order_is_decided_in_this_method": false, "net_moment_μB_per_formula_unit": 0.0, "dimensions_of_bonding": 3, "is_polar": false, "nearest_neighbours_Å": {"Ti–O": 1.91, "Ce–O": 2.3, "Ti–S": 2.56, "Ce–S": 2.99}, "neighbours": {"Ce1": "4 O (2 at 2.34, 1 at 2.35 and 1 at 2.52 Å) and 4 S (2 at 2.99 and 2 at 3.13 Å)", "Ce2": "3 O (2 at 2.30 and 1 at 2.33 Å), 5 S (1 at 3.05, 2 at 3.06 and 2 at 3.18 Å), 2 Ti at 3.60 Å and 6 Ce at 3.70 to 3.88 Å [1 more S at 3.91 Å]", "Ti": "2 O at 1.91 Å (180° apart) and 4 S at 2.56 Å [TiO₂S₄ octahedron, angles 85 to 95°]", "O1": "1 Ti at 1.91 Å and 3 Ce (2 at 2.30 and 1 at 2.52 Å)", "O2": "4 Ce (1 at 2.33, 2 at 2.34 and 1 at 2.35 Å)", "S1": "6 Ce (2 at 2.99, 2 at 3.06 and 2 at 3.18 Å)", "S2": "2 Ti at 2.56 Å (95° apart) and 3 Ce (1 at 3.05 and 2 at 3.13 Å)"}, "shortest_distances_of_other_pairs_Å": {"Ce–Ti": 3.4, "Ti–Ti": 3.79}, "lowest_mixture_of_other_formulas": [{"formula": "Ce2OS2", "space_group": "P2_1/c", "share_of_atoms": 0.577, "formation_energy_eV_per_atom": -2.913, "structure_is_from": "the Materials Project"}, {"formula": "Ce2Ti2O5S2", "space_group": "I4/mmm", "share_of_atoms": 0.423, "formation_energy_eV_per_atom": -3.167, "structure_is_by_analogy": true}], "energy_above_that_mixture_meV_per_atom": 32}, "structure": {"cell": {"a": 15.924, "b": 3.79, "c": 9.757, "beta": 119.08}, "sites": [["Ce", "4i", 0.2244, 0, 0.3161], ["Ce", "4i", 0.4821, 0, 0.6736], ["Ti", "2a", 0, 0, 0], ["O", "4i", 0.0462, 0, 0.2209], ["O", "4i", 0.3181, 0, 0.5911], ["S", "4i", 0.1165, 0, 0.6248], ["S", "4i", 0.3846, 0, 0.9721]], "relaxed_in": "r²SCAN", "before_relaxation": {"source": "a calculated one, made by putting other elements into a structure from the Materials Project or the Crystallography Open Database and relaxing it with the learned potential PET-OMat", "space_group": "C2/m", "cell": {"a": 15.748, "b": 3.785, "c": 9.783, "beta": 119.46}, "sites": [["Ce", "4i", 0.222, 0, 0.316], ["Ce", "4i", 0.487, 0, 0.6769], ["Ti", "2a", 0, 0, 0], ["O", "4i", 0.0446, 0, 0.2232], ["O", "4i", 0.3196, 0, 0.5901], ["S", "4i", 0.1169, 0, 0.6258], ["S", "4i", 0.3807, 0, 0.9682]]}}, "notes_on_the_results": {"notes": ["Through its 4 O and 4 S, Ce1 shares faces with 3 Ce and 1 Ti, edges with 5 Ce, and corners with 6 Ce and 2 Ti. Through its 3 O and 5 S, Ce2 shares faces with 4 Ce, edges with 5 Ce and 2 Ti, and corners with 6 Ce. Through its 2 O and 4 S, Ti shares faces with 2 Ce, edges with 4 Ce and 2 Ti, and corners with 4 Ce.", "The formation energy is relative to fcc Ce, ω-Ti (lower in r²SCAN than its usual form), O₂ molecules and orthorhombic S₈.", "The magnetic order is undecided, since the lowest states are too close to rank with confidence.", "In its magnetic order, a distortion shifts atoms by up to 0.02 Å, which is averaged out in the structure that is given.", "Any gap is under 0.05 eV. Its Fermi level lies about 0.2 eV below a gap of about 0.3 eV, with 2 holes between them for every 26 atoms."]}, "run_times": {"relaxation_and_ground_state": ["The learned potential PET-MAD, first guess at the structure, which DFT may not use (13 atoms): 11 s on 4 vCPUs (AMD EPYC).", "r²SCAN single point (13 atoms, 40 k-points, spin-polarised): 28 s on 4 vCPUs (Intel Xeon).", "r²SCAN single point, 10 runs: from 15 s (13 atoms, 192 k-points, light settings) to 2.1 min (26 atoms, 200 k-points, spin-polarised) on 16 vCPUs, summing to 12 min.", "r²SCAN relaxation, with its SCF unconverged, 5 runs (13 atoms, spin-polarised): from 4.0 min (144 k-points) to 8.7 min (400 k-points) on 16 vCPUs (Intel Xeon), summing to 33 min.", "r²SCAN relaxation, 6 runs (13 atoms, spin-polarised): from 2.0 min (144 k-points, 6 steps) to 50 min (144 k-points, 12 steps) on 16 vCPUs, summing to 2.3 h.", "r²SCAN relaxation, 3 runs (13 atoms, spin-polarised): from 20 min (375 k-points, 6 steps) to 26 min (400 k-points, 7 steps) on 32 vCPUs (Intel Xeon), summing to 70 min.", "r²SCAN single point, 26 runs (spin-polarised): from 80 s to 30 min (both of those: 26 atoms, 96 k-points, light settings) on 16 vCPUs, summing to 3.2 h.", "r²SCAN relaxation (26 atoms, 80 k-points, spin-polarised, 6 steps): 2.5 min on 16 vCPUs (Intel Xeon).", "r²SCAN single point with band energies (26 atoms, 200 k-points, bands at 250 k-points, spin-polarised): 4.5 min on 16 vCPUs (Intel Xeon).", "Together these used 139 vCPU-hours."]}}